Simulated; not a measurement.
{"formula": "Ca2NiSbO6", "space_group": "P-1", "property": "dielectric response", "method": {"name": "r²SCAN+U (U = 2.4 eV on Ni) finite displacements for the vibrations and the Born charges, by forces and Berry phases, and HSE06 perturbation theory for the electronic permittivity, at 0 K, in its magnetic order", "program": "dft", "known_error": "In our tests of this method on magnetic insulators in which HSE06 gave a value, most of them with a U, the electronic permittivity was typically 5% from the measured one (12 crystals, whose mean errors reached 10%), and the static one typically 7% (15, many measured at room temperature, whose mean errors reached 21%)."}, "notes": ["Perturbation theory here doesn't take r²SCAN with spin, so the electronic permittivity is HSE06's, on the same structure.", "The indices and the reflectance, at normal incidence, hold well below the gap and above the vibrations, and the polarisability is by Clausius and Mossotti's relation. A single permittivity is a mean over directions, and the single index and the reflectance follow from the mean electronic permittivity. The principal indices are listed lowest first, and the birefringence is their spread.", "Tensors have x along a and y in the plane of a and b, and a Born tensor is that of the atom at its site's listed position, with a row for each direction of the field. An element's sites are numbered in the structure's order.", "The listed frequencies are harmonic, at Γ and transverse, with each degenerate set given once. Stability away from Γ wasn't calculated.", "The values leave out spin–orbit coupling.", "The remaining notes are on the crystal's structure and ground state.", "In our tests on oxides, the gap in r²SCAN with a U missed measured ones by 0.5 eV on average, and was about as often too wide as too narrow.", "r²SCAN+U can choose the wrong magnetic order, or give one to a crystal that really has none.", "With a U, an order of the d orbitals can distort a crystal far more than it really does."], "caution": "Some of these results are doubtful; see the notes after them.", "structure": {"cell": {"a": 5.45, "b": 5.572, "c": 7.517, "alpha": 89.47, "beta": 89.76, "gamma": 86.6}, "sites": [["Ca", "2i", 0.0056, 0.5525, 0.2494], ["Ca", "2i", 0.4858, 0.0509, 0.2495], ["Ni", "1a", 0, 0, 0], ["Ni", "1h", 0.5, 0.5, 0.5], ["Sb", "1b", 0, 0, 0.5], ["Sb", "1e", 0.5, 0.5, 0], ["O", "2i", 0.0917, 0.0275, 0.7556], ["O", "2i", 0.1917, 0.28, 0.4539], ["O", "2i", 0.2156, 0.308, 0.0426], ["O", "2i", 0.2947, 0.8025, 0.0463], ["O", "2i", 0.3033, 0.7903, 0.45], ["O", "2i", 0.408, 0.5323, 0.7438]], "relaxed_in": "r²SCAN+U (U = 2.4 eV on Ni)", "starting_structure": "a calculated one from the Alexandria database"}, "values": {"static_permittivity": 15.4, "electronic_permittivity": 5.1, "ionic_permittivity": 10.3, "refractive_index": 2.26, "principal_refractive_indices": [2.089, 2.337, 2.338], "birefringence": 0.25, "reflectance_below_the_gap": 0.149, "electronic_polarisability_Å3_per_formula_unit": 15.7, "static_permittivity_tensor": [[14.1, -1.4, 0.2], [-1.4, 14.3, 0.1], [0.2, 0.1, 17.7]], "electronic_permittivity_tensor": [[4.85, -0.52, -0.16], [-0.52, 5.02, -0.14], [-0.16, -0.14, 5.43]], "born_charges_e": [{"site": "Ca1", "mean": 2.48, "tensor": [[2.5, -0.15, 0.03], [-0.34, 2.53, -0.11], [-0.04, -0.26, 2.42]]}, {"site": "Ca2", "mean": 2.45, "tensor": [[2.51, 0.17, -0.05], [0.37, 2.43, -0.09], [-0.09, 0.2, 2.42]]}, {"site": "Ni1", "mean": 2.5, "tensor": [[2.69, 0.25, 0.35], [-0.3, 2.33, -0.22], [-0.6, -0.05, 2.47]]}, {"site": "Ni2", "mean": 2.55, "tensor": [[2.36, -0.22, 0.37], [0.25, 2.78, -0.18], [-0.66, 0.11, 2.52]]}, {"site": "Sb1", "mean": 5.74, "tensor": [[5.51, -0.54, -1.26], [-2.34, 5.12, 0.64], [1.82, 0.71, 6.61]]}, {"site": "Sb2", "mean": 5.76, "tensor": [[4.8, -2.14, -1.3], [-0.23, 5.85, 0.58], [1.59, -0.74, 6.61]]}, {"site": "O1", "mean": -2.14, "tensor": [[-1.63, -0.03, 0.12], [0.15, -1.36, -0.17], [-0.12, -0.21, -3.42]]}, {"site": "O2", "mean": -2.31, "tensor": [[-2.24, -0.51, 0.36], [-0.06, -2.57, 0.22], [-0.18, 0.1, -2.12]]}, {"site": "O3", "mean": -2.24, "tensor": [[-2.39, -0.11, 0.26], [-0.51, -2.31, 0.05], [-0.15, -0.03, -2.01]]}, {"site": "O4", "mean": -2.2, "tensor": [[-2.36, 1.05, 0], [0.92, -2.75, -0.16], [-0.25, -0.02, -1.48]]}, {"site": "O5", "mean": -2.17, "tensor": [[-2.42, 0.91, -0.03], [1.02, -2.66, 0.12], [-0.19, 0.19, -1.41]]}, {"site": "O6", "mean": -2.16, "tensor": [[-1.64, -0.01, 0.22], [-0.24, -1.35, -0.28], [-0.06, 0.02, -3.5]]}], "infrared_active_frequencies_cm-1": [111, 129, 146, 166, 183, 187, 189, 214, 225, 237, 244, 264, 268, 280, 285, 305, 313, 323, 330, 338, 364, 376, 421, 427, 433, 456, 486, 606, 612, 615, 631, 637, 638], "permittivity_that_each_adds": [0.29, 0.25, 0.2, 0.11, 0.07, 0.29, 1.07, 0.49, 0.11, 0.48, 0.27, 0.27, 0.2, 0.57, 0.66, 0.37, 0.77, 0.08, 0.24, 0.72, 0.53, 0.1, 0.12, 0.28, 0.41, 0.16, 0.11, 0.05, 0.08, 0.27, 0.3, 0.22, 0.16], "other_optical_frequencies_cm-1": [151, 172, 180, 187, 218, 223, 226, 248, 265, 283, 305, 341, 352, 384, 430, 440, 455, 479, 517, 528, 540, 642, 691, 699], "highest_polar_longitudinal_frequency_cm-1": 742}, "ground_state": {"method": "r²SCAN+U", "program": "dft", "energy_above_hull_meV_per_atom": 44, "magnetic_order": "ferromagnetic", "kind_of_order_is_decided_in_this_method": false}, "notes_on_the_results": {"notes": ["Of the 10.3 that the ions add to the mean permittivity, 1.07 comes from the vibration at 189 cm⁻¹ (kinetic energy 47% Ca, 21% O, 17% Sb and 16% Ni). The lowest vibration that adds 0.1 or more is at 111 cm⁻¹ (44% Sb, 27% Ca and 26% O), and adds 0.29. The polar vibrations' mean frequency, weighted by what each adds and taken over inverse squares, is 243 cm⁻¹.", "The lowest optical vibration's kinetic energy is 44% Sb, 27% Ca and 26% O, and the highest one's 100% O.", "Where the gap without exact exchange is narrow or closed, as it is here, HSE06's electronic permittivity can be far off.", "The structure's symmetry forbids piezoelectricity.", "For comparison, the crystal was relaxed again and calculated wholly in PBEsol, with a U of 6.2 eV on Ni. Its volume there is 0.5% larger. Its gap on the k-mesh is then 0.22 eV. That gives a mean electronic permittivity of 9.85 and a static one of 21.8, with the lowest vibration at 98 cm⁻¹. That relaxation, and any run in PBEsol with phonons or Berry phases, count in this record's times, but not in its values.", "The remaining notes are on the crystal's structure and ground state.", "The crystal's relaxation began in space group P2_1/c with 20 atoms in the primitive cell, and didn't keep that symmetry.", "The magnetic order is undecided, since the lowest states are too close to rank with confidence.", "The gap depends on the order: in r²SCAN+U and on the same k-points, another state, with opposed spins and no net moment, has a gap that is 0.17 eV wider."]}, "run_times": {"this_property": ["r²SCAN+U finite-difference Γ-point phonons with their ground state (20 atoms, 168 k-points, spin-polarised): 39 min on 16 vCPUs (Intel Xeon).", "r²SCAN+U single point with Berry-phase polarisation, 61 runs (20 atoms, 245 k-points, spin-polarised): 67 s to 3.7 min each on 16 vCPUs (Intel Xeon), summing to 1.7 h.", "HSE06 single point (20 atoms, 36 k-points, spin-polarised): 9.2 min on 16 vCPUs (Intel Xeon).", "HSE06 DFPT permittivity and Born charges with their ground state (20 atoms, 36 k-points, further k-points of its own for the field's response, spin-polarised): 16 min on 32 vCPUs (Intel Xeon).", "PBEsol+U single point, 5 runs (spin-polarised): from 18 s (40 atoms, 3×3×3 k-mesh) to 7.1 min (40 atoms, 128 k-points) on 16 vCPUs (Intel Xeon), summing to 10 min.", "PBEsol+U search for the lowest filling of the orbitals (40 atoms, 8 k-points, spin-polarised, light settings): 2.4 min on 4 vCPUs (Intel Xeon).", "PBEsol+U relaxation (40 atoms, 48 k-points, spin-polarised, 8 steps): 2.3 min on 16 vCPUs (Intel Xeon).", "PBEsol+U single point with band energies, 3 runs (20 atoms, 168 k-points, spin-polarised): from 25 s (bands at 59 k-points) to 48 s (bands at 295 k-points) on 16 vCPUs (Intel Xeon), summing to 1.7 min.", "PBEsol+U DFPT Γ-point phonons, permittivity and Born charges with their ground state (20 atoms, 168 k-points, further k-points of its own for the field's response, spin-polarised): 21 min on 16 vCPUs (Intel Xeon).", "Together these used 58 vCPU-hours."]}}